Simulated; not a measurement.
{"formula": "C17H16ClCuN3O2", "space_group": "P2_1", "property": "orbital make-up of the electronic states", "method": {"name": "r²SCAN+rVV10, with Löwdin's projections of the states", "program": "our DFT code", "known_error": "In our tests on 61 crystals, our DFT code and VASP agreed within 0.05 eV on a centre and 1 point on a share nine times in ten, but another choice of orbitals often changes a share by 10 to 60% of itself, and typically moves a centre by 0.1 eV, or by 0.3 for an early metal's d and 0.7 for a metal's p."}, "notes": ["Our DFT code projects the states on free atoms' orbitals, made orthogonal by Löwdin's method, and our own script averages over energy, so counts and shares are approximate.", "A shell's centre is the mean energy of the middle 80% of its filled states, over all its element's atoms, and its marks are the means around their 10% and 90% points. Its count includes its share of the bonds, so a formally empty shell has one too.", "Energies are from the valence-band top, and states are counted down to −12 eV. A shell may have gaps between its marks, so its centre is a mean and needn't be a level. Weight in a distant band can pull a mark far out, and the centre too.", "The shares of the highest filled and the lowest empty state are means over any states that are degenerate with them. Those within 0.3 eV can differ, since a flatter band nearby can outweigh that state.", "The rest of the states lies in shells that aren't named, such as most elements' outer s, or in no orbital, as between the atoms. Most metals' empty p shells aren't projected on, so their neighbours' counts and shares take in part of that weight.", "The remaining notes are on the crystal's structure and ground state.", "r²SCAN binds monovalent Cu in oxides too weakly against divalent Cu and the metal, by about 0.1 eV for each Cu atom in our test against measurement. So it makes Cu₂O unstable against CuO and Cu, though the real one is stable. r²SCAN binds monovalent Cu in halides too weakly against divalent Cu and the metal, by 0.3 to 0.5 eV for each Cu atom in our tests against measurement. So it makes the real CuCl, CuBr and CuI unstable, and halides with less Cu too stable.", "Without a U, the gap in r²SCAN+rVV10 of a compound with moments on an open d shell can be several times too narrow.", "r²SCAN+rVV10 can choose the wrong magnetic order, or give one to a crystal that really has none."], "caution": "Some of these results are doubtful; see the notes after them.", "values": {"filled_shells": {"N 2p": {"electrons_per_atom": 3.6, "centre_eV": -5.88, "lower_mark_eV": -10.2, "upper_mark_eV": -1.7}, "H 1s": {"electrons_per_atom": 0.6, "centre_eV": -6.21, "lower_mark_eV": -10.0, "upper_mark_eV": -3.5}, "Cu 3d": {"electrons_per_atom": 9.3, "centre_eV": -2.28, "lower_mark_eV": -4.3, "upper_mark_eV": -0.9}, "C 2p": {"electrons_per_atom": 2.7, "centre_eV": -5.35, "lower_mark_eV": -9.5, "upper_mark_eV": -1.5}, "O 2p": {"electrons_per_atom": 4.7, "centre_eV": -4.23, "lower_mark_eV": -8.2, "upper_mark_eV": -1.4}, "Cl 3p": {"electrons_per_atom": 5.7, "centre_eV": -1.8, "lower_mark_eV": -3.4, "upper_mark_eV": -1.0}}, "shares_within_0.3_eV_of_the_valence_band_top_percent": {"C 2p": 52, "N 2p": 18, "Cu 3d": 11, "O 2p": 7, "Cl 3p": 6, "H 1s": 3, "the rest": 3}, "shares_within_0.3_eV_of_the_conduction_band_bottom_percent": {"Cu 3d": 55, "N 2p": 16, "Cl 3p": 10, "O 2p": 8, "C 2p": 3, "H 1s": 1, "the rest": 7}, "shares_of_the_highest_filled_state_percent": {"C 2p": 71, "N 2p": 14, "H 1s": 4, "Cu 3d": 4, "Cl 3p": 3, "O 2p": 3, "the rest": 2}, "shares_of_the_lowest_empty_state_percent": {"Cu 3d": 56, "N 2p": 16, "Cl 3p": 10, "O 2p": 8, "C 2p": 3, "H 1s": 1, "the rest": 7}, "other_spins_edge_below_the_valence_band_top_eV": 0.01, "other_spins_edge_above_the_conduction_band_bottom_eV": 1.26, "top_and_bottom_have_opposite_spins": true}, "structure": {"cell": {"a": 8.939, "b": 7.414, "c": 12.096, "beta": 90.13}, "sites": [["N", "2a", 0.127, 0, 0.1959], ["N", "2a", 0.2138, 0.9443, 0.4025], ["N", "2a", 0.2794, 0.3732, 0.4392], ["H", "2a", 0.054, 0.5281, 0.9072], ["H", "2a", 0.0523, 0.4701, 0.2828], ["H", "2a", 0.0979, 0.1775, 0.9412], ["H", "2a", 0.1244, 0.5989, 0.1017], ["H", "2a", 0.1874, 0.0695, 0.4315], ["H", "2a", 0.1859, 0.3442, 0.4841], ["H", "2a", 0.2619, 0.0397, 0.6135], ["H", "2a", 0.272, 0.824, 0.6696], ["H", "2a", 0.3009, 0.7066, 0.4685], ["H", "2a", 0.366, 0.2308, 0.9735], ["H", "2a", 0.3813, 0.8236, 0.308], ["H", "2a", 0.3874, 0.6404, 0.0505], ["H", "2a", 0.426, 0.046, 0.3502], ["H", "2a", 0.408, 0.0601, 0.8176], ["H", "2a", 0.4395, 0.2985, 0.5603], ["H", "2a", 0.4819, 0.1276, 0.1526], ["Cu", "2a", 0.0211, 0.8891, 0.3207], ["C", "2a", 0.0651, 0.0531, 0.1003], ["C", "2a", 0.0816, 0.7421, 0.5275], ["C", "2a", 0.1485, 0.1343, 0.0181], ["C", "2a", 0.169, 0.4905, 0.2618], ["C", "2a", 0.2106, 0.5614, 0.1603], ["C", "2a", 0.2348, 0.8217, 0.4973], ["C", "2a", 0.2739, 0.026, 0.2135], ["C", "2a", 0.2841, 0.4441, 0.3346], ["C", "2a", 0.3003, 0.1628, 0.0361], ["C", "2a", 0.309, 0.9049, 0.599], ["C", "2a", 0.3351, 0.9586, 0.3214], ["C", "2a", 0.3643, 0.1069, 0.1347], ["C", "2a", 0.3614, 0.5852, 0.1313], ["C", "2a", 0.4232, 0.354, 0.4787], ["C", "2a", 0.4372, 0.4692, 0.3075], ["C", "2a", 0.4755, 0.5396, 0.2038], ["C", "2a", 0.4758, 0.9104, 0.5995], ["O", "2a", 0.0215, 0.2481, 0.5476], ["O", "2a", 0.0619, 0.6733, 0.6189], ["Cl", "2a", 0.2013, 0.3292, 0.7566]], "relaxed_in": "r²SCAN+rVV10", "starting_structure": "a measured one from the Crystallography Open Database"}, "ground_state": {"method": "r²SCAN+rVV10", "program": "our DFT code", "energy_above_hull_meV_per_atom": 193, "magnetic_order": "ferromagnetic", "kind_of_order_is_decided_in_this_method": false}, "notes_on_the_results": {"notes": ["What a shell has below the lowest energy that is counted, as in the 2s bands of N, O and F, is left out, so its count can be short. That limit may run through a band here, so the marks and centres of N 2p and H 1s may depend on it.", "The remaining notes are on the crystal's structure and ground state.", "The magnetic order is undecided, since the lowest states are too close to rank with confidence."]}, "run_times": {"this_property": ["Our DFT code, r²SCAN+rVV10 single point with density of states (80 atoms, 36 k-points, 280-point k-mesh for the density of states, spin-polarised): 18 min on 16 vCPUs (AMD EPYC)."]}}